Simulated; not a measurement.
{"formula": "CsLi2BrCl2", "space_group": "Cmcm", "property": "Bader charges", "method": {"name": "r²SCAN+rVV10, with Bader's analysis of the density", "program": "our DFT code", "known_error": "In our tests on over 100 crystals, our DFT code's and VASP's mean charges of an element differed by 0.01 e in the median, and by about 0.3 e at most, in perchlorates, where our DFT code's match a calculation with all the electrons."}, "notes": ["A Bader charge is not an oxidation state: in a salt it's usually smaller, and in an alloy it also counts how the atoms share the space.", "Our own script averages the atoms' charges, and gives any maximum of the density on a bond between two like atoms of a non-metal or metalloid to those atoms.", "The remaining notes are on the crystal's structure and ground state.", "The gap of a halide in r²SCAN+rVV10 is typically 25 to 35% too narrow, by our tests."], "values": {"mean_charges_e": {"Cs": 0.88, "Li": 0.89, "Br": -0.88, "Cl": -0.89}, "mean_basin_volumes_Å3": {"Cs": 39.4, "Li": 3.5, "Br": 41.6, "Cl": 37.3}}, "structure": {"cell": {"a": 9.53, "b": 11.634, "c": 5.864}, "sites": [["Cs", "4c", 0, 0.1742, 0.25], ["Li", "8e", 0.3344, 0, 0], ["Br", "4c", 0, 0.615, 0.25], ["Cl", "8g", 0.2093, 0.892, 0.25]], "relaxed_in": "r²SCAN+rVV10", "starting_structure": "a calculated one from the Alexandria database"}, "ground_state": {"method": "r²SCAN+rVV10", "program": "our DFT code", "energy_above_hull_meV_per_atom": 47, "magnetic_order": "none"}, "notes_on_the_results": {"notes": ["The remaining notes are on the crystal's structure and ground state.", "The crystal's relaxation began in space group P2_1/m with 12 atoms in the primitive cell, and ended within 0.03 Å of the higher symmetry of space group Cmcm."]}, "run_times": {"this_property": ["Our DFT code, r²SCAN+rVV10 single point with Bader charges (12 atoms, 120 k-points): 11 s on 16 vCPUs (Intel Xeon)."]}}